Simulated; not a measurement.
{"formula": "Cm6HfO12", "space_group": "R-3", "property": "magnetic ground state among collinear orders", "method": {"name": "r²SCAN", "program": "dft", "known_error": "On compounds of Ce, Yb and the actinides in our tests, it told rightly whether a magnet has a net moment or is an antiferromagnet in 29 of 41, and gave moments to 30 of 43 that have no magnetic order."}, "notes": ["The moments are spins alone, and a site's is that within a sphere whose radius is about 0.4 of its atom's shortest bond.", "A label such as O1 counts that element's sites, in the structure's order.", "The values with spin–orbit coupling rest on a further run, with no atom moved and the spins started along c. All the others leave it out.", "The polarisation is averaged over about 0.1 eV.", "Nearly all the compounds of Cm from which the hull is built are copies of like elements' compounds, so a missing competing phase is likelier than usual.", "A partly filled 5f shell has several states in r²SCAN, and a calculation can end in one that is up to 0.1 eV per atom above the lowest, with another gap and another ranking of the magnetic orders.", "The moments on curium are the spins alone, without the orbital moment, which opposes the spin and is usually as large or larger. The real moments on curium, and their order, may be quite different, or they may vanish.", "r²SCAN can choose the wrong magnetic order in a metal."], "caution": "Some of these results are doubtful; see the notes after them.", "values": {"magnetic_order": "ferromagnetic", "kind_of_order_is_decided_in_this_method": true, "net_moment_μB_per_formula_unit": 40.0, "magnetisation_T": 1.67, "site_moments_μB": {"Cm": 6.13, "O1": -0.1}, "spin_polarisation_at_fermi_level_percent": 100, "whole_band_gap_of_the_insulating_spin_eV": 4.3, "with_spin_orbit": {"sizes_of_spin_moments_μB": {"Cm": 5.91}, "net_spin_moment_μB_per_formula_unit": 38.94}, "without_it_on_the_same_k_points": {"sizes_of_spin_moments_μB": {"Cm": 6.13}, "net_spin_moment_μB_per_formula_unit": 40.0}, "list_of_orders": [{"order": "parallel spins", "energy_meV_per_magnetic_atom": 0}, {"order": "spins opposed in none of the Cm–Cm pairs at 3.64 Å and all at 3.70 Å", "energy_meV_per_magnetic_atom": 7.2}, {"order": "spins opposed in all of the Cm–Cm pairs at 3.64 Å and all at 3.70 Å", "energy_meV_per_magnetic_atom": 18.1}, {"order": "spins opposed in 1/3 of the Cm–Cm pairs at 3.64 Å and 1/6 at 3.70 Å", "energy_meV_per_magnetic_atom": 21}]}, "structure": {"cell": {"a": 10.041, "c": 9.568}, "sites": [["Cm", "18f", 0.0497, 0.2597, 0.6544], ["Hf", "3a", 0, 0, 0], ["O", "18f", 0.0355, 0.2226, 0.3998], ["O", "18f", 0.0393, 0.1986, 0.8915]], "relaxed_in": "r²SCAN", "starting_structure": "a guess, made by putting other elements into another crystal's structure, with its cell estimated from like compounds, by learned potentials and a fit to DFT's volumes"}, "ground_state": {"method": "r²SCAN", "program": "dft", "energy_above_hull_meV_per_atom": 0}, "notes_on_the_results": {"notes": ["By their coarse meshes of k-points, the list's energies can be several meV off.", "This is the lowest state found from ten collinear starts. The list's distances and energies, per Cm, are from rougher runs with fewer k-points, on the structure relaxed from parallel spins. With the two compared states relaxed and with the full k-points, the best other state lies 5.8 meV per Cm higher. The list leaves out further states, from +27 up.", "It is a half-metal, with its gap in the minority spin. r²SCAN puts the filled 5f levels of curium too high and the empty ones too low, which can close a gap, and then makes its magnetic order and spin polarisation unreliable. Such salts are usually insulators, so the real crystal may well have a gap.", "Spin–orbit coupling takes the ground state's density of states at the Fermi level from 0.35 to 0.47 per eV per atom."]}}